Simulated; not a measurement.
{"formula": "LuAlB4", "space_group": "Pbam", "property": "Bader charges", "method": {"name": "r²SCAN, with Bader's analysis of the density", "program": "our DFT code", "known_error": "In our tests on over 100 crystals, our DFT code's and VASP's mean charges of an element differed by 0.01 e in the median, and by about 0.3 e at most, in perchlorates, where our DFT code's match a calculation with all the electrons."}, "notes": ["Sites are numbered by element in the order of the structure's list, and are given only where an element's atoms differ by 0.05 e or more.", "A Bader charge is not an oxidation state: in a salt it's usually smaller, and in an alloy it also counts how the atoms share the space.", "Our own script averages the atoms' charges, and gives any maximum of the density on a bond between two like atoms of a non-metal or metalloid to those atoms.", "Electrons between the atoms, as in an electride, count as an atom's unless the density has a maximum there."], "structure": {"cell": {"a": 5.883, "b": 11.403, "c": 3.493}, "sites": [["Lu", "4g", 0.1303, 0.1503, 0], ["Al", "4g", 0.1382, 0.4102, 0], ["B", "4h", 0.0253, 0.6935, 0.5], ["B", "4h", 0.1146, 0.5476, 0.5], ["B", "4h", 0.1324, 0.9694, 0.5], ["B", "4h", 0.2084, 0.8126, 0.5]], "relaxed_in": "r²SCAN", "starting_structure": "a measured one from the Crystallography Open Database"}, "values": {"mean_charges_e": {"Lu": 1.7, "Al": 2.23, "B": -0.98}, "charges_of_unlike_sites_e": {"B1": -0.88, "B2": -1.17, "B3": -0.85, "B4": -1.03}, "mean_basin_volumes_Å3": {"Lu": 12.3, "Al": 4.5, "B": 10.4}}, "ground_state": {"method": "r²SCAN", "program": "our DFT code", "energy_above_hull_meV_per_atom": 0, "magnetic_order": "none"}, "run_times": {"this_property": ["Our DFT code, r²SCAN single point with Bader charges (24 atoms, 360 k-points): 22 s on 16 vCPUs (AMD EPYC)."]}}